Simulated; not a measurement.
{"formula": "Ca(OH)2", "space_group": "P-3m1", "property": "the cohesive energy", "method": {"name": "diffusion Monte Carlo on cohesion, starting from the crystal as relaxed in r²SCAN+rVV10", "program": "QMCPACK 4.4.0; Quantum ESPRESSO 7.5", "as_run": ["QMCPACK calculated the energy by diffusion Monte Carlo, with the nodes of LDA's orbitals, for the structure that r²SCAN+rVV10 relaxed, and moved no atom."], "by_quantity": ["cohesive energy: diffusion Monte Carlo"], "in_general": "Fixed-node diffusion Monte Carlo on LDA's orbitals with ccECP pseudopotentials, extrapolated from two supercells and two time steps, without vibrations or spin–orbit coupling. In our tests this set-up missed twelve simple crystals' measurements without zero-point energy (Goldzak et al., 2022) by 0.05 eV per atom on average and 0.12 at most. r²SCAN's average was 0.06. This set-up missed some compounds of Ti or later groups' metals by up to 0.8. Quantum ESPRESSO gives the crystal's orbitals and size corrections, and QMCPACK its energy. The free atoms are QMCPACK's on PySCF's orbitals, or PySCF's alone for H, Li, Be, Na and Mg. Our own scripts extrapolate the energies.", "caveats": ["The error is that of the walks' statistics and of the extrapolation from two supercells to an endless crystal, with an allowance for the fixed nodes and the pseudopotentials. That allowance, 0.06 eV per atom, mostly cancels between two forms of one formula. But a run scatters by about 0.02, or about its statistical error where that is larger, and such scatter doesn't cancel."]}, "notes": ["QMCPACK calculated the energy by diffusion Monte Carlo, with the nodes of LDA's orbitals, for the structure that r²SCAN+rVV10 relaxed, and moved no atom.", "The error is that of the walks' statistics and of the extrapolation from two supercells to an endless crystal, with an allowance for the fixed nodes and the pseudopotentials. That allowance, 0.06 eV per atom, mostly cancels between two forms of one formula. But a run scatters by about 0.02, or about its statistical error where that is larger, and such scatter doesn't cancel. The statistical error is a chosen aim, which longer walks would lower."], "structure": {"cell": {"a": 3.568, "c": 4.762}, "sites": [["Ca", "1a", 0, 0, 0], ["O", "2d", "1/3", "2/3", 0.2402], ["H", "2d", "1/3", "2/3", 0.4426]], "relaxed_in": "r²SCAN+rVV10", "starting_structure": "a measured one from the Crystallography Open Database"}, "values": {"cohesive_energy_by_diffusion_Monte_Carlo_in_eV_per_atom": 4.47, "correction_by_diffusion_Monte_Carlo_to_the_cohesive_energy_in_eV_per_atom": -0.1}, "notes_on_the_results": {"notes": ["Cohesive energy by diffusion Monte Carlo: 4.47 ± 0.08 eV per atom, from free atoms with the same pseudopotentials, without zero-point motion.", "r²SCAN+rVV10 itself gives 4.57 eV per atom, so the correction by diffusion Monte Carlo is −0.10 ± 0.08.", "The walks were in supercells of 15 and 60 atoms at a time step of 0.025 Ha⁻¹, and in the smaller at 0.05 too. Their cohesive energies were first corrected in LDA, by +0.004 and −0.001 eV per atom for their k-points, and by −0.442 and −0.111 for their size, after Kwee, Zhang and Krakauer (2008). The extrapolation to an endless crystal then changes the larger's by +0.039, and that to no time step by −0.049. The walks' statistics alone give an error of 0.017."], "on_the_method": {"uncertainty_of_the_calculation": {"cohesive energy": "0.08 eV per atom"}}}, "run_times": {"this_calculation": ["Quantum ESPRESSO, LDA ground states without and with the KZK finite-size correction (5 atoms, 144 k-points, 420 Ry cutoff): 28 s on 16 vCPUs (AMD EPYC)."]}}